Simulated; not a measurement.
{"material": "amorphous Ga₄₀In₃₂Zn₂₈ oxide", "family": "amorphous oxide semiconductors", "design": {"base": "Zn", "second": "In", "second_percent": 32, "third": "Ga", "third_percent": 40, "fourth": null, "fourth_percent": 0}, "nominal_atomic_percent": {"Ga": 16.95, "In": 13.56, "O": 57.63, "Zn": 11.86}, "method": "One cell of this glass, which learned potentials quenched from the melt and DFT then relaxed. One cell's values scatter about the glass's. Springs kept the hot anions from pairing. So fast a quench leaves more disorder than a real glass has, and the composition may really crystallise or unmix. VASP then calculated the cells in r²SCAN+rVV10 at one k-point, without spin. A cell counts as relaxed if no force is over 0.15 eV/Å. A learned potential proposes how the ions follow a strain or a field, and directions in which it slides are pinned. That can leave one cell's modulus a fifth too high. The moduli are Voigt's averages, an upper bound. Neighbours are counted within 1.32 times the cation's usual distance to its three nearest anions, and their means are over the cations. The mean bond length averages each kind of bond's median. The formation energy is from the elements' crystals and molecules, whose runs had their own cutoff and k-meshes, with no correction. The electrons' responses are plain r²SCAN's. ε∞ is from our DFT code, by perturbation theory on a 3×3×3 mesh, with the cells as VASP had relaxed them. The ions' part of κ is VASP's, with Born charges from a finite field at one k-point. The spectrum is VASP's, of independent electrons on a 3×3×3 mesh, with the empty bands raised by HSE06's shift. Tauc's line is fitted where α is 30,000 to 200,000 per cm, and no gap is given where it ends well below the cells' lowest transitions. The index is at 633 nm, from our DFT code's ε∞, with that spectrum's dispersion.", "check_against_measurements": {"summary": "Against measurements on dense films and bulk glasses of oxides and oxynitrides, this method's mean error, and its root-mean-square error in a change, were: density 1% low and 5% (45 cases); Young's modulus 18% low and 21% (29 cases); index 1% high and 3% (34 cases); dielectric constant κ 3% low and 37% (76 cases); Tauc gap 13% low and 23% (31 cases, and 1 with no value). Over amorphous materials of all sorts, they were 1% high and 2% for 50 bond lengths, and 1% high and 13% for 53 coordination numbers. No formation energy or thermal conductivity was compared. Those cases had ε∞ from VASP's finite field at one k-point, so the index and κ with our DFT code's ε∞ haven't been compared with measurements.", "properties": {"density": {"bar": "met", "least_change_taken_as_resolved": "12%"}, "Young's modulus": {"bar": "missed, with an error in a change of 21% (23% among films), against a bar of 11% and 64% for predicting no change", "least_change_taken_as_resolved": "26%"}, "refractive index": {"bar": "missed, with an error in a change of 4.1% among films, against a bar of 3.5% and 19% for predicting no change", "least_change_taken_as_resolved": "7%"}, "dielectric constant κ": {"bar": "missed, with an error in a change of 37% (45% among films), against a bar of 15% and 90% for predicting no change", "least_change_taken_as_resolved": "57%"}, "mean bond length": {"bar": "missed, with an error in a change of 2.7% among films, against a bar of 2% and 22% for predicting no change", "least_change_taken_as_resolved": "4%"}, "mean coordination number": {"bar": "missed, with an error in a change of 13% (15% among films), against a bar of 10% and 69% for predicting no change", "least_change_taken_as_resolved": "17%"}}}, "atoms_in_the_cell": {"Ga": 17, "In": 13, "O": 56, "Zn": 11}, "density_g_per_cm3": 5.664, "youngs_modulus_gpa": 93.117, "mean_coordination": 4.683, "mean_bond_length_angstrom": 1.996, "formation_energy_ev_per_atom": -1.802, "static_dielectric_constant": 13.593, "refractive_index": 2.02, "bulk_modulus_gpa": 83.249, "shear_modulus_gpa": 35.444, "electronic_dielectric_constant": 3.897, "hse06_gap_between_levels_at_gamma_ev": 2.75, "failures": [], "structure_from_the_learned_potential": {"cubic_cell_side_angstrom": 10.822, "positions_angstrom": {"Ga": [[6.097, 5.042, 2.039], [3.292, 0.271, 9.484], [6.613, 1.429, 8.188], [2.592, 5.285, 7.198], [5.774, 4.452, 7.119], [9.367, 1.701, 6.716], [10.765, 7.023, 0.459], [9.251, 4.589, 7.918], [4.205, 2.128, 1.456], [4.533, 7.479, 2.626], [10.822, 10.465, 9.163], [6.559, 10.561, 2.197], [10.36, 7.672, 4.496], [4.17, 5.459, 4.537], [6.289, 8.011, 5.932], [1.716, 8.442, 2.542], [9.621, 2.13, 10.294]], "In": [[5.659, 9.114, 8.563], [8.57, 7.638, 8.596], [8.062, 5.048, 5.031], [9.354, 2.095, 3.314], [8.095, 10.212, 5.258], [4.201, 10.234, 4.365], [6.171, 2.426, 4.314], [8.806, 4.846, 0.817], [1.031, 10.669, 5.114], [6.66, 2.622, 0.325], [2.406, 8.011, 9.489], [9.667, 9.975, 1.631], [1.246, 1.771, 1.602]], "O": [[1.002, 7.098, 3.507], [5.746, 3.148, 2.396], [7.673, 8.788, 6.981], [4.922, 7.864, 7.117], [7.503, 0.682, 3.482], [8.756, 2.643, 1.205], [10.053, 0.298, 10.7], [0.169, 8.817, 5.769], [4.037, 9.198, 9.954], [6.788, 4.736, 0.329], [1.697, 4.166, 8.321], [7.547, 4.94, 7.175], [3.145, 7.993, 1.493], [2.89, 1.687, 8.371], [2.199, 9.968, 3.451], [5.635, 0.867, 1.095], [5.012, 9.527, 2.55], [8.116, 3.013, 4.713], [6.128, 9.557, 4.948], [7.681, 0.963, 6.774], [5.227, 0.261, 8.612], [4.622, 1.338, 5.014], [5.552, 4.393, 5.238], [9.904, 5.922, 4.739], [9.55, 4.071, 9.668], [2.175, 7.12, 7.444], [7.722, 9.557, 1.224], [9.033, 8.718, 3.645], [6.762, 7.747, 9.5], [10.45, 1.195, 8.208], [9.838, 0.645, 5.241], [5.481, 2.763, 7.722], [6.921, 6.764, 4.839], [1.248, 6.485, 10.11], [8.989, 6.963, 10.798], [1.723, 1.752, 5.801], [4.047, 7.382, 4.499], [4.408, 5.531, 2.714], [6.206, 7.129, 1.902], [1.785, 10.002, 9.091], [10.036, 3.384, 6.796], [2.898, 2.33, 2.721], [10.705, 0.585, 2.676], [2.97, 0.679, 0.513], [7.869, 5.293, 2.792], [2.975, 10.078, 6.086], [2.658, 4.775, 5.375], [0.344, 3.265, 3.301], [0.613, 2.677, 10.723], [0.394, 8.649, 1.205], [9.853, 6.298, 7.723], [10.747, 5.391, 1.344], [4.264, 5.073, 7.957], [4.554, 3.031, 10.723], [7.778, 1.864, 9.555], [10.288, 8.783, 8.765]], "Zn": [[3.24, 8.165, 6.175], [7.245, 7.815, 0.473], [3.879, 3.329, 8.981], [0.217, 5.204, 3.274], [1.094, 2.456, 7.608], [7.713, 7.329, 3.171], [3.841, 9.841, 1.029], [0.792, 4.502, 10.049], [3.573, 1.235, 6.621], [1.998, 3.056, 4.399], [0.303, 7.699, 7.337]]}}, "structure_relaxed_by_dft": {"cubic_cell_side_angstrom": 10.797, "positions_angstrom": {"Ga": [[6.08, 5.026, 2.029], [3.287, 0.272, 9.451], [6.578, 1.436, 8.159], [2.564, 5.286, 7.187], [5.756, 4.47, 7.118], [9.333, 1.71, 6.7], [10.736, 7.01, 0.436], [9.25, 4.586, 7.91], [4.189, 2.128, 1.459], [4.52, 7.462, 2.606], [0.003, 10.433, 9.165], [6.547, 10.52, 2.191], [10.361, 7.649, 4.484], [4.157, 5.452, 4.529], [6.237, 7.984, 5.896], [1.719, 8.42, 2.512], [9.617, 2.114, 10.24]], "In": [[5.664, 9.102, 8.523], [8.522, 7.595, 8.561], [8.062, 5.035, 5.035], [9.325, 2.093, 3.299], [8.075, 10.182, 5.255], [4.187, 10.216, 4.348], [6.169, 2.42, 4.326], [8.792, 4.821, 0.819], [1.026, 10.666, 5.076], [6.646, 2.603, 0.325], [2.453, 7.977, 9.49], [9.634, 9.943, 1.658], [1.236, 1.731, 1.601]], "O": [[1.037, 7.068, 3.499], [5.737, 3.132, 2.399], [7.628, 8.77, 6.968], [4.881, 7.849, 7.101], [7.506, 0.675, 3.467], [8.739, 2.623, 1.203], [10.06, 0.297, 10.722], [0.189, 8.813, 5.748], [4.061, 9.185, 9.932], [6.776, 4.714, 0.316], [1.694, 4.158, 8.324], [7.536, 4.948, 7.18], [3.14, 7.962, 1.443], [2.867, 1.696, 8.354], [2.205, 9.954, 3.419], [5.611, 0.848, 1.087], [5.0, 9.483, 2.543], [8.112, 2.999, 4.73], [6.11, 9.544, 4.921], [7.64, 0.969, 6.738], [5.182, 0.266, 8.55], [4.608, 1.342, 4.995], [5.545, 4.392, 5.231], [9.898, 5.901, 4.729], [9.531, 4.05, 9.656], [2.165, 7.12, 7.446], [7.701, 9.522, 1.195], [9.028, 8.696, 3.618], [6.71, 7.691, 9.461], [10.392, 1.214, 8.237], [9.817, 0.633, 5.25], [5.446, 2.771, 7.691], [6.917, 6.743, 4.821], [1.263, 6.471, 10.08], [8.954, 6.93, 10.761], [1.709, 1.755, 5.794], [4.047, 7.38, 4.49], [4.377, 5.508, 2.698], [6.201, 7.093, 1.9], [1.786, 9.952, 9.062], [10.029, 3.387, 6.773], [2.883, 2.314, 2.73], [10.69, 0.564, 2.719], [2.952, 0.678, 0.511], [7.864, 5.261, 2.789], [2.956, 10.076, 6.061], [2.636, 4.767, 5.36], [0.339, 3.248, 3.29], [0.637, 2.663, 10.701], [0.386, 8.632, 1.195], [9.843, 6.296, 7.692], [10.739, 5.374, 1.327], [4.244, 5.097, 7.953], [4.54, 3.032, 10.695], [7.756, 1.839, 9.528], [10.217, 8.769, 8.759]], "Zn": [[3.197, 8.167, 6.162], [7.213, 7.78, 0.454], [3.833, 3.351, 8.969], [0.249, 5.185, 3.261], [1.084, 2.453, 7.597], [7.718, 7.299, 3.154], [3.847, 9.83, 1.022], [0.818, 4.492, 10.072], [3.571, 1.246, 6.612], [1.992, 3.051, 4.393], [0.307, 7.721, 7.342]]}}, "run_times": ["melt and quench on the learned potential PET-MAD-S 1.6, 6 runs (97 to 99 atoms): 9,890 to 11,165 s each on 4 vCPUs (AMD EPYC).", "r²SCAN response to a field in our DFT code, 4 runs (97 to 99 atoms): 27 to 32 s each on one H100."]}